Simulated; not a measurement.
{"formula": "FeRuIr4", "space_group": "Cmc2_1", "property": "relaxed structure and formation energy", "method": {"name": "r²SCAN", "program": "dft", "known_error": "On magnetic metals in our tests, it missed measured formation enthalpies by 0.08 eV per atom and volumes by 2% on average. Its competing phases and elements may have used any of our builds. Put on one zero, their energies agreed within 0.13 meV per atom in nine of ten, but about one magnetic run in fifty ended in another state."}, "notes": ["A learned potential took the relaxation's first steps, and DFT finished it. No distortion of lower symmetry was looked for, except any that an order of spins or orbitals brings, so the crystal may be unstable against one.", "The values with spin–orbit coupling rest on a further run, with no atom moved and the spins started along c. All the others leave it out.", "The hull is built from a list of measured and predicted phases of these elements, in the same method. Most of those were relaxed by a learned potential and then loosely by DFT, which in a few left the potential's cell as it was.", "In our tests the cohesive energies of 22 transition metals missed by 0.4 eV per atom on average, and a compound carries its elements' errors in proportion.", "The states at the Fermi level are averaged over about 0.1 eV.", "A label such as Ir1 counts that element's sites, in the structure's order.", "The formation energy is relative to ferromagnetic bcc Fe, hcp Ru and fcc Ir.", "Our list of phases has no other structure of this formula, so none was compared.", "r²SCAN puts the magnetic metals Cr, Fe and Co too low in energy beside many of their compounds, so one that has been made can seem unstable, most of all where that element is among its competing phases. In our tests, the formation energies of CoSb, Co₂P, Zr₂Co, HfCo₂, FeGe, FeSi and Cr₃Si lay about 0.1 to 0.2 eV per atom above measured ones, but those of Pt's alloys with Cr or Fe (CrPt₃, FePt, FePt₃ and Fe₃Pt) lay about as far below.", "r²SCAN can give a metal moments that are too large, or that the real one lacks, and can choose the wrong order."], "structure": {"cell": {"a": 2.714, "b": 14.001, "c": 8.725}, "sites": [["Fe", "4a", 0, 0.1682, 0], ["Ru", "4a", 0, 0.2782, 0.249], ["Ir", "4a", 0, 0.0564, 0.7526], ["Ir", "4a", 0, 0.1699, 0.4993], ["Ir", "4a", 0, 0.3855, 0.7471], ["Ir", "4a", 0, 0.4979, 0.5017]], "relaxed_in": "r²SCAN", "before_relaxation": {"source": "a calculated one from the Alexandria database", "space_group": "Cmc2_1", "cell": {"a": 2.732, "b": 14.054, "c": 8.778}, "sites": [["Fe", "4a", 0, 0.1665, 0], ["Ru", "4a", 0, 0.2782, 0.2509], ["Ir", "4a", 0, 0.0571, 0.7541], ["Ir", "4a", 0, 0.1719, 0.501], ["Ir", "4a", 0, 0.3856, 0.746], ["Ir", "4a", 0, 0.4986, 0.5018]]}}, "values": {"formation_energy_eV_per_atom": -0.024, "energy_above_hull_meV_per_atom": 71, "cohesive_energy_eV_per_atom": 6.6, "band_gap_eV": 0.0, "states_at_fermi_level_per_eV_per_atom": 0.86, "unenhanced_sommerfeld_coefficient_mJ_per_K2_per_mol_of_atoms": 2.02, "density_g_per_cm3": 18.55, "volume_Å3_per_atom": 13.81, "magnetic_order": "antiferromagnetic", "kind_of_order_is_decided_in_this_method": true, "net_moment_μB_per_formula_unit": 0.0, "formation_energy_with_spin_orbit_eV_per_atom": -0.032, "band_gap_with_spin_orbit_eV": 0.0, "states_at_fermi_level_with_spin_orbit_per_eV_per_atom": 0.85, "dimensions_of_bonding": 3, "is_polar": true, "nearest_neighbours_Å": {"Fe–Ir": 2.64, "Ir–Ir": 2.66, "Ru–Ir": 2.66}, "neighbours": {"Fe": "7 Ir at 2.64 to 2.69 Å, 3 Ru (1 at 2.66 and 2 at 2.68 Å) and 2 Fe at 2.71 Å [cuboctahedron]", "Ru": "7 Ir (3 at 2.66, 2 at 2.67 and 2 at 2.68 Å), 3 Fe (1 at 2.66 and 2 at 2.68 Å) and 2 Ru at 2.71 Å [anticuboctahedron]", "Ir1": "1 Fe at 2.67 Å, 9 Ir at 2.67 to 2.75 Å and 2 Ru at 2.68 Å [anticuboctahedron]", "Ir2": "2 Fe at 2.64 Å, 3 Ru (1 at 2.66 and 2 at 2.67 Å) and 7 Ir at 2.70 to 2.76 Å [cuboctahedron]", "Ir3": "2 Fe at 2.66 Å, 8 Ir at 2.66 to 2.76 Å and 2 Ru at 2.66 Å [anticuboctahedron]", "Ir4": "10 Ir at 2.66 to 2.76 Å and 2 Fe at 2.69 Å [cuboctahedron]"}, "lowest_mixture_of_other_formulas": [{"formula": "RuIr5", "space_group": "Cmmm", "share_of_atoms": 0.5, "formation_energy_eV_per_atom": -0.038, "structure_is_from": "Alexandria"}, {"formula": "FeIr", "space_group": "Pm-3m", "share_of_atoms": 0.333, "formation_energy_eV_per_atom": -0.2, "structure_is_by_analogy": true}, {"formula": "RuIr", "space_group": "Pmma", "share_of_atoms": 0.167, "formation_energy_eV_per_atom": -0.052, "structure_is_from": "our own calculations"}], "energy_above_that_mixture_meV_per_atom": 71}, "run_times": {"relaxation_and_ground_state": ["The learned potential PET-OMat, first guess at the structure, which DFT may not use (12 atoms): 8 s on 4 vCPUs (AMD EPYC).", "r²SCAN single point, 4 runs (12 atoms): from 35 s (180 k-points, light settings) to 67 s (180 k-points, spin-polarised, light settings) on 4 vCPUs (Intel Xeon), summing to 3.6 min.", "r²SCAN single point, 14 runs (spin-polarised): from 7 s (12 atoms, 180 k-points, light settings) to 2.2 min (48 atoms, 80 k-points, light settings) on 16 vCPUs, summing to 12 min.", "r²SCAN relaxation, 3 runs (12 atoms, spin-polarised): from 50 s (240 k-points, 6 steps) to 60 s (540 k-points, 3 steps) on 16 vCPUs (Intel Xeon), summing to 2.8 min.", "r²SCAN single point with band energies (12 atoms, 540 k-points, bands at 380 k-points, spin-polarised): 2.3 min on 16 vCPUs (Intel Xeon).", "r²SCAN single point with density of states (12 atoms, 144 k-points, 1,152-point k-mesh for the density of states, spin-polarised): 58 s on 16 vCPUs (Intel Xeon).", "r²SCAN+SOC single point with density of states (12 atoms, 144 k-points, 1,152-point k-mesh for the density of states): 5.3 min on 16 vCPUs (Intel Xeon).", "Together these used 6.4 vCPU-hours."]}}